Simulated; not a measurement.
{"formula": "RbLaCdS3", "space_group": "Cmcm", "property": "spin–orbit splittings at the band edges", "method": {"name": "r²SCAN with spin–orbit coupling", "program": "dft", "known_error": "In our tests on 11 semiconductors with no atom heavier than tellurium, r²SCAN's split-off energies were typically 5% under the measured ones (in Carrier and Wei, arXiv:cond-mat/0403409), while its gaps are usually too narrow, and its spin splittings have had only one test against measurement (Sakano et al., arXiv:1205.3005)."}, "notes": ["The bands, and so the gap, were made self-consistent with spin–orbit coupling, with no atom moved.", "The crystal has an inversion, which with time reversal keeps every level twofold, so no band's spins are split.", "The remaining notes are on the crystal's structure and ground state.", "The gap in r²SCAN+rVV10 is typically 20 to 30% too narrow, by our tests."], "values": {"r²SCAN_gap_without_the_coupling_eV": 2.99, "r²SCAN_gap_with_the_coupling_eV": 2.97, "valence_top_at": "Γ", "conduction_bottom_at": "Γ", "valence_spin_splitting_meV": 0, "valence_spin_splitting_coefficient_α_eV_Å": 0, "conduction_spin_splitting_meV": 0, "conduction_spin_splitting_coefficient_α_eV_Å": 0}, "structure": {"cell": {"a": 4.291, "b": 14.435, "c": 11.191}, "sites": [["Rb", "4c", 0, 0.2577, 0.25], ["La", "4a", 0, 0, 0], ["Cd", "4c", 0, 0.5389, 0.25], ["S", "4c", 0, 0.9366, 0.25], ["S", "8f", 0, 0.3731, 0.5592]], "relaxed_in": "r²SCAN+rVV10", "starting_structure": "a calculated one from the Alexandria database"}, "ground_state": {"method": "r²SCAN+rVV10", "program": "dft", "energy_above_hull_meV_per_atom": 32, "magnetic_order": "none"}, "notes_on_the_results": {"notes": ["Without the coupling, neither edge is a threefold level that lies clear of the other bands, so no split-off energy is given."]}, "run_times": {"this_property": ["r²SCAN single point, 2 runs (12 atoms): 8 s (24 k-points) and 14 s (108 k-points) on 4 vCPUs (Intel Xeon).", "r²SCAN single point with band energies, 3 runs (12 atoms, 24 k-points): from 12 s (bands at 15 k-points) to 18 s (bands at 52 k-points) on 4 vCPUs (Intel Xeon), summing to 43 s.", "r²SCAN+SOC single point with band energies (12 atoms, 24 k-points, with a search for the band edges over many further k-points): 32 s on 16 vCPUs (Intel Xeon).", "Together these used 13 vCPU-minutes."]}}